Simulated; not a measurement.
{"formula": "CaNiAs", "space_group": "P-6m2", "property": "optical response and colour of a metal", "method": {"name": "r²SCAN", "program": "dft", "known_error": "In our tests on 21 metals, its reflectance near 633 nm missed the measured one by 4 percentage points in the median, but by 19 to 28 in copper, TiN and AuAl₂, and in an earlier test by 38 in VN."}, "notes": ["The spectrum is that of independent particles, without local fields or spin–orbit coupling. The free electrons' damping isn't calculated, but taken as 0.1 eV. The transitions between bands are smeared by 0.1 eV, and their lifetimes, which would smooth peaks and dips, are left out.", "A reflectance is a flat surface's at normal incidence, and the colour is that of its mirror reflection in daylight. They and ε are means over polarisations. The film is free-standing and has that mean ε, and the sunlight is AM1.5G. The sphere is far smaller than the wavelength, and a value for a range is a mean over photon energy. The dip is the lowest clear local minimum from 390 to 750 nm, and its place is only rough.", "The lowest plasmon is taken as the first energy at which ε₁ rises through zero with an ε₂ under 2, or under 5 if that zero is sharp. The strongest peak of energy loss can lie far higher."], "values": {"unscreened_plasma_energy_of_free_electrons_eV": 4.68, "least_unscreened_plasma_energy_over_polarisations_eV": 2.24, "polarisation_of_plasmon_and_onset": "across c", "lowest_plasmon_eV": 3.08, "interband_onset_eV": 0.51, "width_of_clear_window_above_plasmon_eV": 0.0, "reflectance_percent": {"450 nm": 42, "550 nm": 38, "633 nm": 54, "650 nm": 55}, "permittivity_at_633_nm": {"ε1": -2.0, "ε2": 7.3}, "dip_in_reflectance": {"wavelength_nm": 550, "reflectance_percent": 38}, "interband_ε2": {"0.5 eV": 0.59, "0.75 eV": 32, "1 eV": 13, "1.25 eV": 8.9, "1.5 eV": 7.8, "2 eV": 6.5, "3 eV": 4.4, "5 eV": 5.7}, "plasmonic_quality_−ε1/ε2_at_633_nm": 0.28, "colour_CIELAB": {"L*": 71, "a*": 8, "b*": 1, "C*": 8}, "sunlight_absorbed_by_an_opaque_piece_percent": 49, "daylight_through_a_10_nm_film_percent": 51, "width_of_hyperbolic_range_eV": 0.58, "absorption_of_a_small_sphere_in_water_um2_per_um3": {"400 to 700 nm": 34, "700 to 1350 nm": 5.4}, "mean_interband_ε2_from_800_to_2500_nm": 13}, "structure": {"cell": {"a": 3.98, "c": 4.223}, "sites": [["Ca", "1a", 0, 0, 0], ["Ni", "1d", "1/3", "2/3", 0.5], ["As", "1f", "2/3", "1/3", 0.5]], "relaxed_in": "r²SCAN", "starting_structure": "a calculated one from the Alexandria database"}, "ground_state": {"method": "r²SCAN", "program": "dft", "energy_above_hull_meV_per_atom": 0, "magnetic_order": "none"}, "notes_on_the_results": {"notes": ["The free electrons' plasma energy is 4.68 eV (5.5 across c and 2.2 along c). The plasmon is given for light polarised across c, where the crystal conducts best. With the transitions between bands, the lowest plasmon lies at 3.08 eV, where that polarisation's ε₁ rises through zero and ε₂, with the free electrons' part, is 2.4. With such a loss a zero counts only if its width is under a fifth of its energy, and this one's width is 0.52 eV. By axis, the lowest plasmons are: 3.08 eV across c and 0.68 eV along c.", "Up to 8 eV, the mean ε₂ of the transitions between bands has local peaks of 31 at 0.8 eV, 8.5 at 2.4 eV, 7.8 at 4.3 eV and 7.5 at 7.0 eV. For light polarised across c, the ε₂ of the transitions between bands first reaches 1 at 0.51 eV. It is over 1 at the plasmon, so no clear window, in which it would stay under 1, opens there.", "At 633 nm, by axis, ε is −6.4 + 6.3i across c and 6.6 + 9.3i along c. Depending on the polarisation, it reflects 63% across c and 35% along c, a contrast of 28 points.", "Between 0.5 and 5 eV, a small sphere of it in water absorbs with its most prominent peak at 2.84 eV, where its cross-section for each volume is 57 μm² per μm³ and ε is −2.2 + 3.5i for the polarisation that absorbs most. The sphere's plasmon needs ε₁ near −3.5 and a small ε₂.", "From 0.86 eV to 1.44 eV the crystal is hyperbolic: ε₁ is negative for one polarisation and positive for another, and in both larger in size than ε₂. The loss matters least at 0.96 eV, where ε is −32 + 24i across c and 6.1 + 0.86i along c. Its lower end is set by the negative ε₁, and just beyond it ε is −41 + 41i across c. Its upper end is set by the negative ε₁, and just beyond it ε is −11 + 11i across c."]}, "run_times": {"this_property": ["r²SCAN single point with independent-particle optics (3 atoms, 1,210 k-points, 28 empty bands, k·p interpolation between the k-points): 3.3 min on 4 vCPUs (AMD EPYC)."]}}